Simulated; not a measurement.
{"formula": "CrGeSe3", "space_group": "P2_1/m", "property": "magnetocrystalline anisotropy and orbital moments", "method": {"name": "r²SCAN with spin–orbit coupling, in the projected form, by second variation", "program": "dft", "known_error": "On insulators with first-row d³ or high-spin d⁵ ions in our tests, it missed the measured anisotropy by up to 0.35 meV per magnetic atom. On eight of those in the DFT code, second variation missed by up to 0.13 meV, which was half of that crystal's measured value, and gave the wrong sign for one with a tiny anisotropy. r²SCAN has no unique form for spins that can tilt. On 60 random magnets with small cells, in the DFT code but with older PAW data and coarser k-meshes, the spin–orbit part in its multicollinear form, which we trust less, differed from the projected form's by a median of 21%, and had the other sign for 6. In the projected form, second variation came within 10% of self-consistent runs for 56 of the 58 of those that had both."}, "notes": ["In the calculated order, spins are opposed in all of the Cr–Cr pairs at 3.65 Å and in none at 3.68 Å. The real crystal's pattern can be another.", "The anisotropy is for 0 K, and includes the dipolar energy. We haven't tested the orbital moments against measurements.", "An element's sites are numbered as they come in the structure.", "The remaining notes are on the crystal's structure and ground state.", "A non-collinear magnetic order, of which none was calculated, may be lower.", "r²SCAN+rVV10 can choose the wrong magnetic order, or give one to a crystal that really has none."], "caution": "Some of these results are doubtful; see the notes after them.", "values": {"anisotropy_constant_MJ_per_m3": 0.39, "anisotropy_energy_meV_per_magnetic_atom": 0.27, "easy_axis": "[1 0 −0.36]", "hard_axis": "[0.71 0 1]", "direction_is_clear_of_the_known_error": false, "orbital_moments_μB": {"spins along [1 0 −0.36]": {"Cr": 0.002, "Se1": 0.006, "Se2": 0.003, "Se3": 0.002}, "spins along b": {"Cr": -0.009, "Se1": 0.009, "Se2": 0.004, "Se3": 0.002}}}, "structure": {"cell": {"a": 6.459, "b": 3.677, "c": 9.158, "beta": 88.84}, "sites": [["Cr", "2e", 0.0762, 0.25, 0.3354], ["Ge", "2e", 0.4308, 0.25, 0.7025], ["Se", "2e", 0.0797, 0.25, 0.8146], ["Se", "2e", 0.3914, 0.25, 0.166], ["Se", "2e", 0.7608, 0.25, 0.5105]], "relaxed_in": "r²SCAN+rVV10", "starting_structure": "a calculated one from the Alexandria database"}, "ground_state": {"method": "r²SCAN+rVV10", "program": "dft", "energy_above_hull_meV_per_atom": 47, "magnetic_order": "antiferromagnetic"}, "notes_on_the_results": {"notes": ["Spin–orbit coupling is added to the collinear state by second variation. In r²SCAN the spin moments within atomic spheres are Cr ±2.87, Ge ±0.09, Se1 ±0.14, Se2 ±0.09, Se3 ±0.06 μB. Without spin–orbit coupling, and on a rough k-mesh, the gap is about 0.1 eV.", "The easiest direction comes out as [1 0 −0.36]. Spins along b cost 0.267 meV per magnetic atom more, and along [0.71 0 1], the hardest, 0.357. The barrier between the first two is K = 0.394 MJ/m³, to within about 0.006 from the k-points and their smearing. In our tests on insulators semilocal functionals have missed by as much as this K, so which direction is easiest is in some doubt.", "In meV per magnetic atom, the energy along b less that along [1 0 −0.36] is made of +0.294 from spin–orbit coupling in second variation and −0.027 from the dipolar fields between the atoms (without a sample's shape). Half the change in each element's spin–orbit energy is Cr +0.017, Ge −0.016, Se +0.278. That splits what two elements cause together equally between them, and would add up to the first part if second order were exact.", "Orbital moments are means over a site's atoms, projected on orthogonalised (Löwdin) atomic orbitals, in second variation, and positive where parallel to the atom's spin.", "The dipolar part is summed over the spin density of the run without spin–orbit coupling. It leaves out each atom's field on itself, taking an atom to be all the points that lie nearest to it. With touching spheres as the atoms, it would be −0.026 meV per magnetic atom, in place of −0.027.", "In its projected form, r²SCAN sees the spin density only along the direction that is being tested, so a tilt of the spins away from that direction has no exchange field.", "The finest k-mesh has 720 points, with a smearing of 0.1 eV. The directions are compared by their free energies at that smearing. The PAW data and the cutoff, of 528 eV, are the defaults of the DFT code.", "The remaining notes are on the crystal's structure and ground state.", "The crystal lies 47 meV per atom above another structure of this formula, one built by analogy with a form of CrGeTe₃, in space group R-3.", "Against the structure on which the magnetic orders were first compared, the lowest one's relaxation strains the crystal by up to 1.7% and shifts atoms by up to 0.09 Å.", "Calculated moments can open a gap as narrow as this crystal's in one that is really a metal, as r²SCAN's do in TaSe₂, though a real gap may also be wider."]}, "run_times": {"this_property": ["r²SCAN single point (20 atoms, 90 k-points, spin-polarised): 20 s on 16 vCPUs (Intel Xeon).", "NumPy and SciPy, dipolar sum over the spin density: 6 s on 16 vCPUs (Intel Xeon).", "r²SCAN single point with force-theorem magnetic anisotropy, continued from the converged state, 2 runs (20 atoms, 90 k-points, spin-polarised): 74 s and 4.8 min (720-point k-mesh for the non-self-consistent bands) on 16 vCPUs (Intel Xeon).", "Together these used 1.7 vCPU-hours."]}}